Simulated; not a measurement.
{"formula": "Ti6Sn2P", "space_group": "P-62m", "property": "surface energy and work function", "of": {"face": "(1 1 -2 0)", "terminations": ["Ti, with 2 Ti at 0.36 Å beneath it as cut", "2 Ti, with Sn2P at 0.85 Å beneath it as cut"]}, "method": {"name": "r²SCAN on a slab", "program": "dft", "known_error": "In our r²SCAN tests, work functions were 0.2 eV too low on average and up to 0.7 (37 faces of 16 crystals), and five elements' mean surface energies within 21% of measurement; compounds' are untested."}, "notes": ["The surface stress is rough: in our test on one face of a metal, it went from 0.8 to 1.9 N/m with the mesh and the thickness.", "The cut breaks 22.7 Ti–Ti (2.94 to 3.30 Å), 18.2 Ti–Sn (2.79 to 2.87 Å) and 2.3 Ti–P (2.67 Å) bonds per nm², for the two new faces together.", "The slab's two sides differ, so its energy and stress are their means, and any pair of numbers is in the order of the terminations.", "The slab is bare and stoichiometric. A learned potential (PET-OMat) chose its cut and starting positions, from which r²SCAN relaxed it, with its middle held. A reconstruction may have been missed, and no other thickness was tried.", "The values leave out spin–orbit coupling."], "values": {"mean_surface_energy_J_per_m2": 1.83, "work_function_eV": [3.89, 3.69], "mean_tensile_surface_stress_averaged_over_directions_N_per_m": 0.6, "outer_atoms_move_out_from_slab_middle_A": [{"Ti": -0.03}, {"Ti": -0.16}]}, "structure": {"cell": {"a": 7.143, "c": 3.557}, "sites": [["Ti", "3f", 0.2371, 0, 0], ["Ti", "3g", 0.6265, 0, 0.5], ["Sn", "2c", "1/3", "2/3", 0], ["P", "1b", 0, 0, 0.5]], "relaxed_in": "r²SCAN", "starting_structure": "a calculated one from the Open Quantum Materials Database", "slab": {"atoms": 27, "thickness_A": 10.7, "surface_cell": {"a": 3.56, "b": 12.37, "gamma": 90.0}}}, "ground_state": {"method": "r²SCAN", "program": "dft", "energy_above_hull_meV_per_atom": 0, "magnetic_order": "none"}, "run_times": {"this_property": ["The learned potential PET-OMat, first guess at the structure, which DFT may not use (9 atoms): 9 s on 4 vCPUs (AMD EPYC).", "The learned potential PET-OMat, screening and relaxations of candidate slabs, 3 runs (at most 112 atoms): from 29 s (1 face) to 2.8 min (9 faces) on 16 vCPUs, summing to 4.1 min.", "r²SCAN relaxation in a fixed cell, 3 runs (27 atoms, cell with vacuum, 5 steps): from 24 s (36 k-points) to 75 s (33 k-points) on 16 vCPUs, summing to 2.3 min.", "r²SCAN single point, 3 runs (27 atoms, cell with vacuum): from 21 s (64 k-points) to 39 s (80 k-points) on 16 vCPUs (AMD EPYC), summing to 94 s.", "r²SCAN single point, 3 runs (9 atoms): from 36 s (1,216 k-points) to 2.5 min (1,520 k-points) on 4 vCPUs (Intel Xeon), summing to 4.7 min.", "Together these used 2.4 vCPU-hours.", "These runs were for 3 cuts of its faces together."]}}